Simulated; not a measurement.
{"formula": "La3Cu8Zn", "space_group": "P3m1", "property": "plasma frequency and Fermi velocity", "method": {"name": "r²SCAN", "program": "The DFT code and BoltzTraP2 26.3.1", "known_error": "In our tests on 28 metals, its plasma frequencies missed the measured ones by 13% in the median and were mostly too high, most of all in the magnets Fe and FeSn, at 1.7 and 2.6 times the measured."}, "notes": ["BoltzTraP2 interpolated the bands from 316 irreducible k-points. The sums over the Fermi surface are at 300 K, without spin–orbit coupling. The plasma frequency is Drude's, unscreened. All electrons are taken to have one mean free path λ, which isn't calculated. Correlations that make electrons heavier are left out."], "values": {"plasma_frequency_eV": 2.85, "rms_fermi_velocity_1e5_m_per_s": 2.99, "resistivity_times_mean_free_path_1e-16_ohm_m2": 19.1, "lowest_plasma_frequency_eV": 2.13, "highest_plasma_frequency_eV": 3.15, "resistivity_times_mean_free_path_along_best_axis_1e-16_ohm_m2": 15.9, "resistivity_times_mean_free_path_along_worst_axis_1e-16_ohm_m2": 31.7}, "structure": {"cell": {"a": 5.262, "c": 8.573}, "sites": [["La", "1a", 0, 0, 0], ["La", "1a", 0, 0, 0.3959], ["La", "1b", "1/3", "2/3", 0.5463], ["Cu", "1c", "2/3", "1/3", 0.4454], ["Cu", "1c", "2/3", "1/3", 0.9518], ["Cu", "3d", 0.5005, 0.4995, 0.1979], ["Cu", "3d", 0.8265, 0.1735, 0.7133], ["Zn", "1b", "1/3", "2/3", 0.9222]], "relaxed_in": "r²SCAN", "starting_structure": "a calculated one from the Alexandria database"}, "ground_state": {"method": "r²SCAN", "program": "dft", "energy_above_hull_meV_per_atom": 97, "magnetic_order": "none"}, "notes_on_the_results": {"notes": ["The plasma frequency is 3.15 eV in the ab plane and 2.13 along c, with a root mean square of 2.85. On their own k-mesh, these sums have 0.60 states per eV and atom at the Fermi level.", "The resistivity times λ is 15.9 × 10⁻¹⁶ Ω m² in the ab plane and 31.7 along c, with a harmonic mean of 19.1."]}, "run_times": {"this_property": ["r²SCAN single point with band energies, 5 runs (12 atoms, 288 k-points): from 25 s (bands at 54 k-points) to 59 s (bands at 320 k-points) on 16 vCPUs (Intel Xeon), summing to 3.6 min.", "BoltzTraP2, band interpolation and Boltzmann transport, 3 runs (12 atoms, 6 bands): from 4 s (54 irreducible k-points) to 4 s (316 irreducible k-points) on 4 vCPUs (AMD EPYC), summing to 12 s.", "Together these used 58 vCPU-minutes."]}}